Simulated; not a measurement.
{"formula": "HfRhCuGa", "space_group": "F-43m", "property": "Bader charges", "method": {"name": "r²SCAN, with Bader's analysis of the density", "program": "our DFT code", "known_error": "In our tests on over 100 crystals, our DFT code's and VASP's mean charges of an element differed by 0.01 e in the median, and by about 0.3 e at most, in perchlorates, where our DFT code's match a calculation with all the electrons."}, "notes": ["A Bader charge is not an oxidation state: in a salt it's usually smaller, and in an alloy it also counts how the atoms share the space.", "Our own script averages the atoms' charges, and gives any maximum of the density on a bond between two like atoms of a non-metal or metalloid to those atoms.", "Electrons between the atoms, as in an electride, count as an atom's unless the density has a maximum there.", "The values leave out spin–orbit coupling."], "values": {"mean_charges_e": {"Hf": 1.65, "Rh": -1.35, "Cu": -0.39, "Ga": 0.08}, "mean_basin_volumes_Å3": {"Hf": 12.8, "Rh": 19.6, "Cu": 13.7, "Ga": 14.2}}, "structure": {"cell": {"a": 6.226}, "sites": [["Hf", "4a", 0, 0, 0], ["Rh", "4c", 0.25, 0.25, 0.25], ["Cu", "4d", 0.75, 0.75, 0.75], ["Ga", "4b", 0.5, 0.5, 0.5]], "relaxed_in": "r²SCAN", "starting_structure": "a calculated one from the Open Quantum Materials Database"}, "ground_state": {"method": "r²SCAN", "program": "our DFT code", "energy_above_hull_meV_per_atom": 97, "magnetic_order": "none"}, "run_times": {"this_property": ["Our DFT code, r²SCAN single point with Bader charges (4 atoms, 15×15×15 k-mesh): 18 s on 4 vCPUs (AMD EPYC)."]}}